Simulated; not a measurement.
{"formula": "Cu2MoTe4", "space_group": "I-42m", "property": "band gap under pressure", "method": {"name": "r²SCAN+rVV10, from cells of slightly less and more volume with the shape and atoms relaxed, at 0 K", "program": "dft", "known_error": "In our tests of r²SCAN on nine mostly stiff crystals without moments, the gap's dE/d ln V was on average 1.0 eV from the measured one and its dE/dP 7 meV per GPa, though a soft crystal's error per GPa can be many times that."}, "notes": ["Its molecules, chains or layers are only weakly bound to one another, so the modulus, and any slope per GPa, is rough.", "The slopes leave out spin–orbit coupling, which can change them.", "The remaining notes are on the crystal's structure and ground state.", "r²SCAN+rVV10 puts Cu's and Ag's filled d levels too high, so such a compound's gap is typically 0.6 to 1.1 eV too narrow, and can close."], "structure": {"cell": {"a": 5.726, "c": 11.769}, "sites": [["Cu", "4c", 0, 0.5, 0], ["Mo", "2a", 0, 0, 0], ["Te", "8i", 0.2514, 0.2514, 0.1331]], "relaxed_in": "r²SCAN+rVV10", "starting_structure": "a guess, made by putting other elements into a structure that a learned potential had relaxed, and scaling its cell"}, "values": {"gap_slope_with_pressure_meV_per_GPa": -94.1, "gap_slope_with_log_volume_eV": 2.38, "least_direct_gap_slope_with_log_volume_eV": 2.34, "hydrostatic_bulk_modulus_GPa": 25.3}, "ground_state": {"method": "r²SCAN+rVV10", "program": "dft", "energy_above_hull_meV_per_atom": 53, "band_gap_eV": 0.49, "band_gap_with_spin_orbit_eV": 0.41, "magnetic_order": "none"}, "notes_on_the_results": {"notes": ["With 2% less and more volume (steps of 0.02 in ln V), and the shape and atoms relaxed, the pressure changes by +0.55 and −0.46 GPa, which is a bulk modulus of 25.3 GPa. Each 1% of volume changes a by 0.20% and c by 0.60%.", "The r²SCAN+rVV10 gap changes by −49 meV when squeezed and by +46 meV when stretched, so dE/d ln V is 2.38 eV and dE/dP is −94.1 meV per GPa.", "The least direct gap changes by −47 meV when squeezed and by +47 meV when stretched, so its dE/d ln V is 2.34 eV and its dE/dP is −92.7 meV per GPa."]}, "run_times": {"this_property": ["r²SCAN+rVV10 relaxation in a fixed cell, 5 runs (7 atoms, 200 k-points): from 7 s (1 step) to 11 s (3 steps) on 16 vCPUs (AMD EPYC), summing to 42 s.", "r²SCAN+rVV10 single point with band energies, 3 runs (7 atoms, 147 k-points, bands at 38 k-points): 15 to 16 s each on 4 vCPUs (AMD EPYC), summing to 46 s.", "Together these used 14 vCPU-minutes."]}}